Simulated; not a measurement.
{"formula": "BSe", "space_group": "R-3m", "property": "refractive index and optical absorption", "method": {"name": "r²SCAN+rVV10 by independent particles, moved to HSE06's gap, without excitons, local fields, phonons or spin–orbit coupling", "program": "dft", "known_error": "In our tests on 54 crystals with direct gaps over 1.2 eV, it missed the refractive index measured below the gap by 3% on average, while Abbe numbers were about a quarter too high, and absorption near the edge was often only half the measured."}, "notes": ["Local fields would lower the index and the absorption most for light polarised perpendicular to its layers. In our tests on four layered semiconductors, that index less the one within the layers was 0.2 to 0.6 too high, so a large birefringence may be half the real one, and a small one many times too small or of the wrong sign.", "The onsets share the error of HSE06's gap. In our tests on 150 semiconductors to which it gave 1 to 4 eV, HSE06 missed the measured gap by 0.3 eV on average, and was up to about 1 eV too narrow in ionic ones.", "Coordinates of k are in the reciprocal axes of the conventional cell.", "The remaining notes are on the crystal's structure and ground state.", "The gap in r²SCAN+rVV10 is typically 20 to 30% too narrow, by our tests."], "values": {"refractive_index_at_long_wavelengths": 2.59, "electronic_permittivity": 6.72, "refractive_index_at_589_nm": 2.71, "refractive_index_at_589_nm_by_polarisation": {"across c": 2.87, "along c": 2.36}, "birefringence_at_long_wavelengths": 0.454, "birefringence_at_589_nm": 0.511, "abbe_number": 19, "onset_of_direct_absorption_at_1_per_μm_eV": 3.94, "onset_above_band_gap_eV": 1.29, "onset_of_direct_absorption_at_10_per_μm_eV": 4.18, "direct_absorption_at_589_nm_per_μm": 0, "efficiency_of_an_ideal_solar_cell_0.5_μm_thick_by_direct_absorption_percent": 0.0}, "structure": {"cell": {"a": 3.255, "c": 21.233}, "sites": [["B", "6c", 0, 0, 0.0396], ["Se", "6c", 0, 0, 0.2504]], "relaxed_in": "r²SCAN+rVV10", "starting_structure": "a calculated one from the Open Quantum Materials Database"}, "ground_state": {"method": "r²SCAN+rVV10", "program": "dft", "energy_above_hull_meV_per_atom": 12, "magnetic_order": "none"}, "notes_on_the_results": {"notes": ["Every transition is moved up by 0.70 eV, which makes the least direct gap 3.94 eV, as in HSE06. The band gap in HSE06 is 2.65 eV, and without phonons nothing is absorbed between the two.", "The transition across r²SCAN+rVV10's least direct gap, at a point near k = (0, 0.14, 1.23), is allowed: its Kane energy 2|p|²/m is 1.17 eV, as a mean over polarisations (1.4 across c and 0.75 along c).", "Up to 11 eV, the mean ε₂, smoothed, has peaks of 16 at 6.6 eV and 16 at 7.3 eV.", "Sunlight (AM1.5G) offers 4.5 mA/cm² above the band gap of 2.65 eV, of which a film 500 nm thick on a mirror, with no reflection at its front, absorbs 0.0 by direct transitions. With only the radiative loss of a perfect absorber with that gap, a film's efficiency would be 0.0%. With so indirect a gap a real film also absorbs with a phonon's help, as silicon does, and could be far more efficient.", "The remaining notes are on the crystal's structure and ground state.", "The crystal lies 12 meV per atom above another structure of this formula, one from our own calculations in space group C2/m."]}, "run_times": {"this_property": ["HSE06 single point with band energies, 2 runs (4 atoms, 196 k-points): 7 s (bands at 4 k-points) and 7 s (bands at 1 k-point) on 16 vCPUs (AMD EPYC).", "r²SCAN+rVV10 single point with independent-particle optics, 2 runs (4 atoms, 338 k-points): 4 s (1 k-point for the optics, 8 empty bands) and 41 s (15 empty bands) on 4 vCPUs (AMD EPYC).", "Together these used 6.7 vCPU-minutes."]}}